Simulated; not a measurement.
{"material": "amorphous SiO₂/largely crystalline HfO₂ with an oxide layer of 75% Dy and 25% Sr", "family": "dipole layers between amorphous silica and largely crystalline hafnia", "design": {"dopant": "Dy", "codopant": "Sr", "share": 25}, "added_cations_1e14_per_cm2": {"Dy": 5.44, "Sr": 1.81}, "method": "Learned potentials made this structure. NEP89 quenched the two films, and PET-MAD relaxed them, and then, with every mass set to 25 u, melted the middle of the stack at 5000 K, held it at 3200 K for 4.5 ps, cooled it to 1400 K in 9 ps and then to 100 K, and relaxed it. r²SCAN in our DFT code at 500 eV (PAW, Γ point, dipole correction) then relaxed it for up to 12 steps, towards 0.12 eV/Å. Atoms tagged 0 stayed where the potentials put them, and those tagged 2 moved as one body. The undoped stacks' and crystalline oxides' values were calculated beforehand in our DFT code, with the same PAW files. A threshold shift is the vacuum step of a blank, which is the same stack with a layer of HfO₂, less this stack's. The learned potential is poor for open 4f shells, so it melted Y in place of Dy, and only the DFT relaxation tells the two apart. There Dy is trivalent, with its 4f electrons held in the core, so their levels are left out of the gap.", "check_against_measurements": "This method missed its check: for six elements, differences between mean shifts were 0.32 V off, where 0.25 was allowed and predicting no change gives 0.44. That supports a large change's direction, and not its size. The other quantities are unchecked. Measured with Dy alone, in other stacks: about −0.25 V from a 1 nm cap, of which an unknown share reached the interface (Van Elshocht et al., Journal of Vacuum Science and Technology B 27, 209, 2009). Measured with Sr alone, in other stacks: the most negative of five caps of unknown dose (Kirsch et al., Applied Physics Letters, 2008), whose shifts were 0.25 to 0.6 V in size (Sivasubramani et al., VLSI Symposium 2007).", "limits": "There is no silicon channel, gate metal or fixed charge, and the layer was put at the interface by hand. The potentials have no explicit long-range electrostatics. PET-MAD's energies favour large dipoles more than r²SCAN's do, so it probably exaggerates differences between layers. The slab's free faces can set its gap. The melt's height is fixed by an assumed volume for each oxide, which the added thickness mostly repeats.", "note": "This is one small glass. Its step scatters from glass to glass by 0.6 to 1.2 V, depending on the layer, so only the mean of many is a prediction. A state's shares are as our DFT code divides it among the atoms, and another division would give other shares.", "caution": "Some of these results are doubtful; see the notes after them.", "zero_of_the_shifts": "The blank only adds HfO₂ to HfO₂, which should shift nothing, yet its vacuum step lies 0.26 ± 0.05 V from that of the stack with no layer, for an unknown cause. So the zero of these shifts is unsure by about that much, and those from the blank were mostly more negative than the measured ones.", "threshold_shift_of_all_cells_V": {"mean": -0.654, "standard_error": 0.077, "cells": 128, "mean_from_the_stack_with_no_layer": -0.39}, "r2SCAN": {"vacuum_step_hafnia_less_silica_eV": -0.004, "slab_gap_eV": 3.817, "highest_filled_state_shares": {"Si": 0.01, "O": 0.95, "Hf": 0.01, "Dy": 0.02, "Sr": 0.01}, "lowest_empty_state_shares": {"Si": 0.27, "O": 0.7, "Hf": 0.0, "Dy": 0.02, "Sr": 0.0}, "threshold_shift_V": -1.913, "largest_force_left_eV_per_angstrom": 0.082, "dopants": {"Dy": {"effective_coordination_number": 4.92, "oxygen_bond_angstrom": 2.225, "share_of_its_oxygens_on_Si": 0.64, "share_of_its_oxygens_on_Hf": 0.28}, "Sr": {"effective_coordination_number": 5.48, "oxygen_bond_angstrom": 2.472, "share_of_its_oxygens_on_Si": 0.0, "share_of_its_oxygens_on_Hf": 0.8}}, "Si_O_Si_bridges": 42, "oxygens_on_one_Si": 12, "O_O_bonds": 0}, "structure_from_the_learned_potentials": {"cell_angstrom": [10.5, 10.5, 29.0], "elements": "Si Si O O Si O Si O O O O O Si O O O Si O O O O Si O O Si O O O O O Si O O O O O O Si O O Si O O O Si O O O O O O Si O Si O O O Si O Si Si O Si Si Si Si Si O Si O Si O O O O Hf O Hf O O Hf O O Hf Hf Hf O Hf Hf O Hf O O O O O O O O Hf Hf O O O Hf Hf O Hf O O O O O Hf O O Hf Hf O O O Hf O O O O O Hf O O O Hf Hf O O O O Hf Hf Hf O O O O Dy O O O Sr Dy Sr Dy O O O O O O Dy Dy O O Dy", "tags": "1110110010101001010011110011100110001110111001110010000001111010000001102221222211111211211112222121222122122211211222111121112111222122112121211111111111111111111", "positions_angstrom": [[9.111, 8.224, 11.318], [0.436, 3.752, 11.243], [9.629, 7.479, 9.929], [8.092, 8.083, 7.662], [0.968, 1.362, 9.501], [8.077, 7.144, 11.905], [3.524, 4.917, 7.688], [3.116, 3.634, 6.744], [1.736, 10.467, 9.824], [4.098, 6.416, 5.196], [1.076, 2.326, 10.799], [0.769, 2.7, 5.767], [10.225, 8.818, 14.176], [2.774, 8.664, 6.166], [2.64, 6.227, 7.329], [7.46, 1.096, 9.572], [5.498, 5.743, 5.828], [10.287, 4.447, 9.898], [1.29, 6.825, 5.24], [4.812, 10.078, 5.76], [3.707, 8.704, 10.536], [3.163, 4.745, 10.895], [10.136, 8.593, 12.509], [4.006, 0.762, 10.622], [6.309, 0.128, 5.954], [5.06, 5.32, 7.335], [5.539, 7.586, 12.324], [5.588, 6.962, 9.749], [3.456, 4.704, 9.263], [6.863, 2.955, 7.398], [2.055, 2.389, 6.723], [5.346, 2.478, 9.256], [3.705, 6.166, 11.378], [10.346, 6.828, 7.581], [1.585, 2.335, 8.281], [8.13, 5.674, 8.676], [9.429, 7.661, 14.96], [8.764, 0.581, 10.359], [6.003, 1.946, 11.872], [6.619, 6.899, 5.772], [7.97, 0.349, 14.559], [9.972, 0.826, 9.258], [6.855, 6.353, 14.146], [3.594, 10.123, 8.195], [2.75, 7.057, 5.935], [7.862, 3.536, 9.889], [10.028, 3.73, 12.56], [6.565, 5.033, 11.802], [6.418, 1.572, 5.195], [9.166, 7.465, 5.34], [9.044, 1.428, 11.653], [3.431, 10.082, 6.589], [10.021, 4.987, 5.83], [7.791, 7.989, 6.055], [2.642, 0.963, 6.225], [6.151, 4.342, 5.221], [6.517, 0.387, 7.539], [4.642, 7.436, 10.937], [8.452, 9.537, 10.675], [3.298, 10.083, 9.797], [4.854, 2.098, 10.835], [9.66, 3.036, 7.75], [9.033, 4.082, 8.975], [9.029, 7.041, 8.502], [10.364, 6.546, 5.97], [6.956, 3.012, 5.764], [6.589, 1.735, 8.425], [8.534, 3.008, 5.368], [9.867, 3.431, 6.175], [1.712, 4.701, 11.53], [6.782, 6.454, 12.541], [7.341, 9.453, 5.502], [5.999, 7.406, 23.799], [8.391, 9.155, 21.792], [3.192, 0.405, 23.746], [5.556, 3.906, 18.243], [5.67, 2.156, 21.988], [9.808, 0.402, 22.277], [5.998, 0.406, 23.799], [3.142, 9.157, 21.789], [0.468, 7.428, 18.624], [9.797, 9.17, 18.218], [4.409, 5.842, 18.085], [3.166, 1.958, 19.751], [3.053, 2.239, 16.544], [7.143, 9.155, 23.376], [1.853, 7.485, 20.097], [8.217, 2.171, 19.497], [4.557, 7.406, 22.272], [1.727, 5.834, 18.127], [3.182, 9.168, 19.626], [9.609, 7.394, 20.193], [4.742, 9.257, 18.124], [5.67, 5.655, 21.987], [3.141, 2.157, 21.79], [0.75, 0.402, 23.802], [3.141, 5.659, 21.79], [4.304, 0.321, 20.246], [8.44, 3.907, 23.751], [8.189, 5.585, 19.578], [1.895, 5.653, 23.377], [5.999, 3.907, 23.801], [0.42, 9.154, 21.989], [1.276, 8.858, 14.581], [7.144, 5.655, 23.377], [1.894, 2.154, 23.377], [1.468, 0.735, 16.559], [7.144, 2.155, 23.377], [0.749, 3.904, 23.805], [3.19, 3.906, 23.745], [9.467, 6.115, 18.004], [4.382, 7.436, 20.085], [8.391, 2.157, 21.793], [5.719, 7.415, 18.09], [6.921, 5.436, 17.859], [3.191, 7.406, 23.748], [9.807, 7.403, 22.277], [4.558, 3.907, 22.273], [9.602, 1.868, 18.053], [9.481, 3.938, 19.99], [7.15, 0.13, 16.003], [3.097, 5.872, 19.637], [0.419, 5.654, 21.99], [6.872, 7.822, 16.594], [6.949, 3.891, 19.872], [7.131, 7.541, 19.515], [0.418, 2.154, 21.992], [5.898, 0.575, 17.464], [4.491, 1.936, 18.267], [1.843, 0.338, 19.661], [0.751, 7.404, 23.802], [1.896, 9.152, 23.376], [9.807, 3.903, 22.278], [1.813, 3.352, 15.442], [8.44, 7.406, 23.752], [8.44, 0.404, 23.75], [6.903, 2.384, 17.835], [8.383, 9.209, 19.702], [4.558, 0.407, 22.274], [0.425, 0.396, 18.221], [5.669, 9.156, 21.986], [9.516, 0.433, 20.186], [8.391, 5.658, 21.792], [1.901, 8.832, 17.944], [2.759, 9.399, 15.977], [4.056, 3.953, 19.987], [9.458, 4.297, 15.573], [7.131, 0.165, 19.124], [3.152, 5.611, 15.814], [7.765, 2.968, 12.334], [0.161, 4.009, 17.657], [10.313, 2.735, 14.552], [4.464, 3.733, 16.477], [7.121, 9.93, 13.568], [4.157, 7.796, 15.553], [4.241, 0.623, 16.039], [8.176, 1.95, 14.285], [4.021, 3.439, 11.288], [8.333, 6.127, 15.927], [6.05, 8.434, 14.677], [2.007, 2.646, 18.3], [9.554, 10.312, 14.595], [6.148, 4.92, 9.62]]}, "structure_after_r2SCAN": {"cell_angstrom": [10.5, 10.5, 29.0], "elements": "Si Si O O Si O Si O O O O O Si O O O Si O O O O Si O O Si O O O O O Si O O O O O O Si O O Si O O O Si O O O O O O Si O Si O O O Si O Si Si O Si Si Si Si Si O Si O Si O O O O Hf O Hf O O Hf O O Hf Hf Hf O Hf Hf O Hf O O O O O O O O Hf Hf O O O Hf Hf O Hf O O O O O Hf O O Hf Hf O O O Hf O O O O O Hf O O O Hf Hf O O O O Hf Hf Hf O O O O Dy O O O Sr Dy Sr Dy O O O O O O Dy Dy O O Dy", "tags": "1110110010101001010011110011100110001110111001110010000001111010000001102221222211111211211112222121222122122211211222111121112111222122112121211111111111111111111", "positions_angstrom": [[9.166, 8.299, 11.264], [0.469, 3.814, 11.228], [9.659, 7.502, 9.904], [8.092, 8.083, 7.662], [0.983, 1.395, 9.52], [8.17, 7.227, 11.917], [3.524, 4.917, 7.688], [3.116, 3.634, 6.744], [1.77, 10.522, 9.866], [4.098, 6.416, 5.196], [1.108, 2.384, 10.794], [0.769, 2.7, 5.767], [10.377, 9.042, 14.02], [2.774, 8.664, 6.166], [2.64, 6.227, 7.329], [7.474, 1.12, 9.56], [5.498, 5.743, 5.828], [10.288, 4.466, 9.875], [1.29, 6.825, 5.24], [4.812, 10.078, 5.76], [3.66, 8.653, 10.455], [3.203, 4.738, 10.882], [10.224, 8.761, 12.374], [4.111, 0.694, 10.651], [6.309, 0.128, 5.954], [5.06, 5.32, 7.335], [5.612, 7.709, 12.154], [5.607, 6.983, 9.611], [3.497, 4.684, 9.254], [6.863, 2.955, 7.398], [2.055, 2.389, 6.723], [5.34, 2.467, 9.255], [3.853, 6.126, 11.342], [10.346, 6.828, 7.581], [1.585, 2.335, 8.281], [8.13, 5.674, 8.676], [9.723, 7.832, 14.844], [8.78, 0.612, 10.335], [6.046, 2.053, 11.875], [6.619, 6.899, 5.772], [8.067, 0.533, 14.393], [9.998, 0.85, 9.243], [6.824, 6.56, 14.062], [3.594, 10.123, 8.195], [2.75, 7.057, 5.935], [7.857, 3.545, 9.866], [10.08, 3.796, 12.543], [6.616, 5.14, 11.739], [6.418, 1.572, 5.195], [9.166, 7.465, 5.34], [9.072, 1.479, 11.607], [3.431, 10.082, 6.589], [10.021, 4.987, 5.83], [7.791, 7.989, 6.055], [2.642, 0.963, 6.225], [6.151, 4.342, 5.221], [6.517, 0.387, 7.539], [4.684, 7.45, 10.815], [8.45, 9.563, 10.594], [3.313, 10.088, 9.796], [4.882, 2.087, 10.846], [9.66, 3.036, 7.75], [9.034, 4.091, 8.964], [9.029, 7.041, 8.502], [10.364, 6.546, 5.97], [6.956, 3.012, 5.764], [6.589, 1.735, 8.425], [8.534, 3.008, 5.368], [9.867, 3.431, 6.175], [1.73, 4.805, 11.448], [6.823, 6.567, 12.463], [7.341, 9.453, 5.502], [6.016, 7.933, 23.466], [8.408, 9.682, 21.458], [3.208, 0.932, 23.413], [5.579, 4.394, 17.93], [5.687, 2.683, 21.655], [9.825, 0.929, 21.944], [6.015, 0.934, 23.466], [3.159, 9.684, 21.456], [0.48, 7.959, 18.288], [9.8, 9.681, 17.876], [4.44, 6.336, 17.769], [3.202, 2.479, 19.427], [3.107, 2.79, 16.219], [7.16, 9.682, 23.043], [1.879, 8.03, 19.743], [8.246, 2.652, 19.139], [4.574, 7.933, 21.939], [1.768, 6.384, 17.794], [3.208, 9.701, 19.3], [9.646, 7.94, 19.864], [4.766, 9.77, 17.791], [5.687, 6.182, 21.654], [3.158, 2.684, 21.457], [0.766, 0.93, 23.469], [3.158, 6.186, 21.457], [4.333, 0.843, 19.908], [8.456, 4.434, 23.418], [8.2, 6.08, 19.283], [1.911, 6.18, 23.044], [6.015, 4.434, 23.468], [0.436, 9.682, 21.656], [1.446, 9.198, 14.309], [7.161, 6.182, 23.044], [1.911, 2.681, 23.044], [1.401, 1.308, 16.135], [7.16, 2.682, 23.044], [0.766, 4.431, 23.472], [3.206, 4.433, 23.412], [9.497, 6.592, 17.744], [4.41, 7.962, 19.749], [8.408, 2.684, 21.46], [5.746, 7.904, 17.748], [6.947, 5.917, 17.575], [3.208, 7.933, 23.415], [9.824, 7.93, 21.944], [4.575, 4.434, 21.94], [9.639, 2.365, 17.679], [9.513, 4.443, 19.678], [7.143, 0.389, 15.766], [3.136, 6.406, 19.31], [0.436, 6.181, 21.657], [6.964, 8.216, 16.283], [6.979, 4.358, 19.549], [7.16, 8.053, 19.175], [0.435, 2.681, 21.659], [5.908, 1.058, 17.157], [4.524, 2.451, 17.942], [1.877, 0.873, 19.315], [0.768, 7.931, 23.469], [1.912, 9.68, 23.043], [9.824, 4.43, 21.945], [1.857, 3.896, 15.152], [8.457, 7.933, 23.418], [8.457, 0.931, 23.416], [6.929, 2.865, 17.484], [8.402, 9.716, 19.376], [4.575, 0.934, 21.941], [0.456, 0.884, 17.877], [5.686, 9.684, 21.653], [9.555, 0.949, 19.834], [8.408, 6.185, 21.459], [1.897, 9.425, 17.614], [2.849, 9.934, 15.699], [4.085, 4.475, 19.659], [9.446, 4.567, 15.455], [7.152, 0.681, 18.815], [3.095, 6.138, 15.516], [7.844, 3.08, 12.28], [0.232, 4.531, 17.469], [10.38, 2.919, 14.64], [4.492, 4.265, 16.156], [7.27, 10.141, 13.341], [4.21, 8.283, 15.383], [4.27, 1.164, 15.714], [8.272, 2.136, 14.191], [3.967, 3.385, 11.287], [8.388, 6.436, 15.73], [6.081, 8.716, 14.411], [2.057, 3.155, 17.966], [9.63, 10.476, 14.474], [6.132, 4.914, 9.601]]}, "notes_on_the_results": {"known_limit": "Where our DFT code holds a lanthanide's 4f shell in the core, it uses pslibrary's PAW files with an added f projector. That projector was set by agreement with VASP, so a repeat in VASP isn't wholly independent. "}, "run_times": ["melt and quench of 2 cells with the learned potential PET-MAD, 64 runs (163 atoms): 3,008 to 5,317 s each on 4 vCPUs (AMD EPYC, Intel Xeon).", "r²SCAN relaxation in our DFT code, 128 runs (163 atoms): 132 to 800 s each on 16 vCPUs (AMD EPYC, Intel Xeon).", "HSE06 single point in our DFT code, 4 runs (163 atoms): 485 to 1,202 s each on 16 vCPUs (AMD EPYC, Intel Xeon)."]}